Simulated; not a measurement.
{"material": "amorphous Sb₂₁Te₅₄.₅Se₂₄.₅", "family": "chalcogenide glasses", "design": {"Ge": 0, "As": 0, "Sb": 21, "Si": 0, "Ga": 0, "chalcogens": {"Te": 69, "Se": 31}}, "nominal_atomic_percent": {"Sb": 21, "Te": 54.51, "Se": 24.49}, "method": "One small cell of this glass, which a learned potential quenched from the melt. r²SCAN-D3 in the DFT code relaxed the atoms without spin, in a cell whose volume the potential had set, and HSE06 was run on the result. A gap lies between a cell's highest filled and lowest empty levels at Γ. The gap without tail states leaves about four orbitals per hundred atoms out of each band. The formation energy is from the elements' crystals, with no correction. The quench is many orders of magnitude faster than any real melt's, and the glass has no hydrogen or pores, so a deposited film may be denser or lighter. This composition may crystallise or unmix when it is really melted. In tests r²SCAN-D3 lowered the potential's resting cells by 20 to 75 meV/atom, so the potential's structures are approximate. No glass with Sb and without Ge was compared with measurements. In such selenides this potential has given Sb four Se at 2.72 Å, where measured Ge–Ga–Sb–Se glasses have three at 2.58 Å, so this network may be its artefact.", "check_against_measurements": "None of these values has been checked against measurements.", "atoms_in_the_cell": {"Sb": 16, "Se": 19, "Te": 42}, "shows_crystalline_order": false, "formation_energy_ev_per_atom": -0.017, "r2scan_gap_ev": 0.273, "r2scan_gap_without_tail_states_ev": 0.968, "hse06_gap_ev": 0.406, "hse06_gap_without_tail_states_ev": 1.245, "relaxation": {"converged": true, "steps": 36, "energy_change_ev": -3.308, "largest_force_left_ev_per_angstrom": 0.047}, "structure_from_the_learned_potential": {"cubic_cell_side_angstrom": 13.728, "positions_angstrom": {"Sb": [[2.32, 8.767, 1.439], [10.967, 1.264, 0.01], [5.738, 1.609, 0.714], [10.505, 10.012, 1.013], [3.386, 6.782, 7.582], [6.42, 9.636, 0.892], [2.249, 13.227, 1.006], [5.387, 6.533, 3.054], [0.831, 5.566, 13.236], [12.54, 7.5, 2.668], [9.037, 5.307, 3.066], [12.031, 10.182, 10.557], [11.814, 10.539, 6.416], [0.375, 1.505, 11.552], [4.483, 7.677, 11.032], [8.47, 9.125, 11.292]], "Se": [[10.913, 5.067, 1.267], [10.309, 11.301, 12.207], [10.836, 7.891, 10.603], [12.497, 13.014, 5.817], [12.453, 8.393, 0.222], [11.62, 0.843, 11.173], [10.587, 11.231, 8.658], [4.603, 7.534, 0.684], [10.213, 8.578, 3.349], [8.592, 8.167, 0.005], [7.064, 5.367, 1.382], [4.084, 8.967, 8.809], [2.992, 8.343, 4.28], [3.745, 11.058, 1.306], [1.364, 6.085, 2.068], [6.856, 8.608, 3.488], [6.009, 10.293, 12.012], [3.49, 5.518, 9.862], [3.962, 0.363, 12.969]], "Te": [[8.032, 13.713, 13.127], [2.253, 12.308, 5.271], [8.071, 2.598, 3.218], [0.105, 10.049, 3.486], [10.471, 1.238, 3.271], [6.129, 3.436, 10.455], [8.374, 1.899, 10.178], [10.119, 7.08, 6.544], [3.619, 3.437, 1.759], [6.035, 13.709, 7.117], [9.866, 3.782, 13.027], [12.358, 12.018, 2.245], [3.262, 0.882, 3.938], [3.163, 3.024, 7.23], [11.565, 3.436, 4.76], [12.115, 0.292, 8.173], [13.622, 2.644, 7.888], [13.586, 4.056, 10.309], [1.944, 4.582, 4.979], [8.65, 13.687, 6.239], [0.562, 11.994, 12.708], [7.154, 6.6, 10.57], [1.589, 8.16, 12.198], [12.778, 6.278, 5.994], [4.261, 10.398, 5.044], [0.174, 7.37, 8.422], [2.206, 13.011, 8.875], [7.442, 9.603, 7.181], [8.292, 12.14, 1.717], [6.5, 11.594, 8.869], [0.639, 10.008, 7.653], [10.003, 5.418, 8.797], [3.385, 4.377, 12.841], [0.432, 2.373, 4.273], [5.758, 13.571, 2.974], [3.884, 1.496, 9.649], [9.246, 2.95, 7.682], [6.107, 6.137, 6.597], [2.626, 11.319, 11.011], [8.513, 11.125, 5.076], [13.708, 2.277, 0.519], [5.733, 3.417, 6.191]]}}, "structure_relaxed_by_dft": {"cubic_cell_side_angstrom": 13.728, "positions_angstrom": {"Sb": [[2.449, 9.098, 1.261], [10.862, 1.279, 13.723], [5.908, 1.511, 0.7], [10.467, 9.712, 0.934], [3.433, 6.742, 7.378], [6.491, 9.436, 0.832], [2.137, 13.242, 1.205], [5.191, 6.774, 3.454], [0.678, 5.838, 12.665], [12.974, 8.123, 3.166], [8.909, 5.199, 3.151], [12.156, 9.903, 10.735], [11.853, 10.507, 6.48], [0.352, 1.524, 11.493], [4.498, 7.445, 10.915], [8.385, 8.796, 11.188]], "Se": [[10.54, 5.186, 1.124], [10.357, 11.012, 12.298], [11.238, 7.483, 11.049], [12.597, 13.024, 6.024], [12.631, 8.283, 0.562], [11.723, 0.501, 11.052], [10.707, 10.893, 8.795], [4.54, 7.546, 0.774], [10.499, 8.275, 3.698], [8.422, 7.841, 13.65], [6.538, 5.051, 2.022], [4.345, 8.824, 8.696], [2.759, 9.054, 4.18], [3.913, 11.242, 1.093], [0.986, 5.901, 1.586], [6.895, 8.72, 3.474], [6.05, 9.943, 11.64], [3.52, 5.373, 9.535], [3.667, 0.755, 13.241]], "Te": [[7.784, 13.415, 13.209], [2.873, 13.176, 5.719], [8.177, 2.457, 3.232], [0.198, 10.913, 3.421], [10.529, 1.142, 2.919], [5.953, 2.797, 10.768], [8.411, 1.702, 10.158], [10.2, 6.94, 6.626], [3.065, 4.417, 1.744], [6.194, 13.598, 6.552], [9.536, 3.712, 13.053], [12.247, 12.105, 1.576], [3.567, 1.353, 3.684], [3.355, 2.798, 7.313], [11.43, 3.831, 4.923], [11.671, 0.449, 8.23], [0.02, 2.401, 7.837], [13.404, 3.93, 10.132], [1.848, 4.671, 4.854], [8.957, 13.582, 6.226], [0.569, 11.894, 12.942], [7.42, 6.195, 10.213], [1.861, 8.362, 11.89], [12.852, 6.03, 6.237], [4.303, 10.895, 5.034], [0.57, 7.763, 8.28], [1.206, 12.425, 9.048], [7.046, 9.694, 7.364], [8.216, 12.023, 1.81], [6.331, 11.969, 8.78], [1.103, 10.23, 7.222], [10.024, 5.688, 9.235], [2.879, 4.092, 12.634], [0.122, 2.625, 4.266], [5.728, 13.398, 2.873], [3.977, 1.277, 9.625], [9.344, 3.0, 7.844], [6.307, 6.125, 6.321], [2.81, 11.639, 11.076], [8.939, 10.939, 5.425], [13.502, 2.303, 0.436], [6.14, 3.346, 6.701]]}}, "run_times": ["a learned potential's quench at 0.5 K/ps in LAMMPS, 4 melts to a run, 4 runs (400 atoms): 4,417 to 4,743 s each on 4 vCPUs (Intel Xeon).", "a learned potential's quench of 6 small cells in LAMMPS (77 atoms): 227 s on 4 vCPUs (AMD EPYC).", "r²SCAN-D3 relaxation, 6 runs (77 to 83 atoms): 301 to 667 s each on 16 vCPUs (AMD EPYC, Intel Xeon).", "r²SCAN-D3 single point, 6 runs (77 to 83 atoms): 9 to 18 s each on 16 vCPUs (AMD EPYC, Intel Xeon).", "HSE06 single point, 6 runs (77 to 83 atoms): 32 to 71 s each on 16 vCPUs (AMD EPYC, Intel Xeon)."]}